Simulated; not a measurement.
{"formula": "YB4", "space_group": "P4/mbm", "property": "dilute substitutional solute", "of": {"solute": "Al"}, "method": {"name": "r²SCAN supercell, relaxed in a fixed cell and corrected for its strain", "program": "dft", "known_error": "In pure non-magnetic metals, plain r²SCAN missed 22 measured heats of solution by 0.13 eV on average and up to 0.5, 32 changes of volume by 0.6 Å³ and up to 3.8, with transition metals' the worst, and 18 bindings with a vacancy by 0.07 eV and up to 0.2, and all three heats at saturation were 0.3 to 0.7 eV too high; no compound was checked."}, "notes": ["One atom of Al took the place of one of Y or B in a supercell of 80 atoms that repeats every 10.0 Å, and the atoms were relaxed in the fixed cell. Each of four unlike sites was calculated.", "No site between the atoms was calculated. Each relaxation kept its starting symmetry, so a lower form with less would have been missed. Zero-point motion and the entropy of vibrations are left out.", "An element's sites are numbered in the order in which the structure lists them."], "values": {"replaces": "Y", "heat_of_solution_from_its_element_eV": 1.74, "chemical_potential_of_the_replaced_atom_for_that_heat_from_its_element_eV": -3.23, "heat_of_solution_at_saturation_eV": 2.01, "change_of_volume_Å3_per_solute_atom": -0.4}, "structure": {"cell": {"a": 7.103, "c": 4.018}, "sites": [["Y", "4g", 0.1819, 0.6819, 0], ["B", "4e", 0, 0, 0.2032], ["B", "4h", 0.4127, 0.9127, 0.5], ["B", "8j", 0.0385, 0.1757, 0.5]], "relaxed_in": "r²SCAN", "starting_structure": "a calculated one from the Materials Project"}, "ground_state": {"method": "r²SCAN", "program": "dft", "energy_above_hull_meV_per_atom": 0, "magnetic_order": "none"}, "notes_on_the_results": {"notes": ["Its heat of solution on Y is 1.74 eV, counted from fcc Al (space group Fm-3m). That is for the growth of the host that favours the solute most, with a chemical potential, counted from the element at 0 K, of −3.23 eV for Y, in equilibrium with solid YB₁₂ from the Materials Project. It would be 2.01 eV on B2, 2.92 eV on B3 and 4.72 eV on B1, in the growth that favours each. So those differences aren't site preferences. In a growth in which the host is poorest in Y, the Al prefers the site of Y to that of B2 by 0.90 eV. In a growth in which the host is poorest in B, the Al prefers the site of B2 to that of Y by 2.21 eV. At saturation the heat on Y is 2.01 eV, with chemical potentials, counted from the elements at 0 K, of −0.04 eV for Al and −3.00 eV for Y, in equilibrium with solid Al₂₃B₅₀ from the Materials Project and solid YAl₂B₂₈ (structure by analogy). That heat depends on how stable solid YAl₂B₂₈ really is, for which only a predicted structure was used. The higher that is, the less dissolves.", "Relaxing moves the nearest atoms: 18 B by 0.01 Å inwards on average. By the cell's stress and the host's bulk modulus, each atom of Al would shrink the crystal by 0.4 Å³, or 4% of a mean atom's volume. No moment was put on the solute."]}, "run_times": {"this_property": ["Choice of a supercell: 3 s on 16 vCPUs (AMD EPYC).", "r²SCAN single point, 7 runs: from 12 s (20 atoms, 800 k-points) to 4.2 min (80 atoms, 200 k-points) on 16 vCPUs (AMD EPYC), summing to 10 min.", "r²SCAN relaxation in a fixed cell, 8 runs (80 atoms, 3×3×3 k-mesh): from 29 s (5 steps) to 47 s (7 steps) on 16 vCPUs (AMD EPYC), summing to 5.2 min.", "Together these used 4.2 vCPU-hours.", "Its runs, timed or not, include those on the perfect crystal, but not any shared ones behind its elements' energies and its competing phases."]}}